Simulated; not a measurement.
{"formula": "Mg2PtGa8", "space_group": "P4/mmm", "property": "optical response and colour of a metal", "method": {"name": "r²SCAN", "program": "dft", "known_error": "In our tests on 21 metals, its reflectance near 633 nm missed the measured one by 4 percentage points in the median, but by 19 to 28 in copper, TiN and AuAl₂, and in an earlier test by 38 in VN."}, "notes": ["The spectrum is that of independent particles, without local fields or spin–orbit coupling. The free electrons' damping isn't calculated, but taken as 0.1 eV. The transitions between bands are smeared by 0.1 eV, and their lifetimes, which would smooth peaks and dips, are left out.", "A reflectance is a flat surface's at normal incidence, and the colour is that of its mirror reflection in daylight. They and ε are means over polarisations. The film is free-standing and has that mean ε, and the sunlight is AM1.5G. The sphere is far smaller than the wavelength, and a value for a range is a mean over photon energy.", "The lowest plasmon is taken as the first energy at which ε₁ rises through zero with an ε₂ under 2, or under 5 if that zero is sharp. The strongest peak of energy loss can lie far higher. Over 8 eV ε₁ often grazes zero, so the plasmon can be many eV wide, and another zero could have counted. Its energy hasn't been tested against measurement."], "structure": {"cell": {"a": 4.237, "c": 10.839}, "sites": [["Mg", "2g", 0, 0, 0.3182], ["Pt", "1a", 0, 0, 0], ["Ga", "2e", 0, 0.5, 0.5], ["Ga", "2h", 0.5, 0.5, 0.3049], ["Ga", "4i", 0, 0.5, 0.134]], "relaxed_in": "r²SCAN", "starting_structure": "a calculated one from the Alexandria database"}, "values": {"unscreened_plasma_energy_of_free_electrons_eV": 7.02, "least_unscreened_plasma_energy_over_polarisations_eV": 6.5, "polarisation_of_plasmon_and_onset": "across c", "lowest_plasmon_eV": 14.15, "interband_onset_eV": null, "reflectance_percent": {"450 nm": 78, "550 nm": 78, "633 nm": 78, "650 nm": 78}, "permittivity_at_633_nm": {"ε1": -27, "ε2": 32}, "interband_ε2": {"0.5 eV": 185, "0.75 eV": 97, "1 eV": 61, "1.25 eV": 46, "1.5 eV": 40, "2 eV": 30, "3 eV": 13, "5 eV": 3.5}, "plasmonic_quality_−ε1/ε2_at_633_nm": 0.86, "colour_CIELAB": {"L*": 91, "a*": -1, "b*": 0, "C*": 1}, "sunlight_absorbed_by_an_opaque_piece_percent": 19, "daylight_through_a_10_nm_film_percent": 11, "width_of_hyperbolic_range_eV": 0.0, "absorption_of_a_small_sphere_in_water_um2_per_um3": {"400 to 700 nm": 7.1, "700 to 1350 nm": 2.0}, "mean_interband_ε2_from_800_to_2500_nm": 77}, "ground_state": {"method": "r²SCAN", "program": "dft", "energy_above_hull_meV_per_atom": 97, "magnetic_order": "none"}, "notes_on_the_results": {"notes": ["The free electrons' plasma energy is 7.02 eV (7.3 across c and 6.5 along c). The plasmon is given for light polarised across c, where the crystal conducts best. With the transitions between bands, the lowest plasmon lies at 14.15 eV, where that polarisation's ε₁ rises through zero and ε₂, with the free electrons' part, is 0.28.", "For light polarised across c, the ε₂ of the transitions between bands is already over 1 at 0.3 eV, the lowest energy that is looked at, so no onset is given. A clear window, in which it stays under 1 just above the plasmon, is looked for only where the plasmon lies under 5 eV.", "At 633 nm, depending on the polarisation, it reflects 80% across c and 74% along c, a contrast of 6 points.", "The absorption of a small sphere of it in water has no strong, clear peak between 0.5 and 5 eV, but rises to 93 μm² per μm³ by 5 eV. The sphere's plasmon needs ε₁ near −3.5 and a small ε₂."]}, "run_times": {"this_property": ["r²SCAN single point with independent-particle optics (11 atoms, 300 k-points, 75-point k-mesh for the optics, 137 bands, k·p interpolation between the k-points): 81 s on 4 vCPUs (AMD EPYC)."]}}